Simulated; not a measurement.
{"formula": "La2AuZnSi2", "space_group": "P-6m2", "property": "relaxed structure and formation energy", "method": {"name": "r²SCAN", "program": "our DFT code", "known_error": "On alloys and other crystals with few anions or none in our tests, it missed measured formation enthalpies by 0.05 eV per atom and volumes by 1.5% on average. Its competing phases and elements may have used any of our builds. Put on one zero, their energies agreed within 0.13 meV per atom in nine of ten, but about one magnetic run in fifty ended in another state."}, "notes": ["A learned potential took the relaxation's first steps, and DFT finished it. No distortion of lower symmetry was looked for, except any that an order of spins or orbitals brings, so the crystal may be unstable against one.", "The values with spin–orbit coupling rest on a further run, with no atom moved and the spins started along c. All the others leave it out. In our tests on six compounds, our DFT code and VASP differed by 0.01 eV per atom on average in the coupling's effect on the formation energy.", "The hull is built from a list of measured and predicted phases of these elements, in the same method. Most of those were relaxed by a learned potential and then loosely by DFT, which in a few left the potential's cell as it was.", "In our tests the cohesive energies of 22 transition metals missed by 0.4 eV per atom on average, and a compound carries its elements' errors in proportion.", "The states at the Fermi level are averaged over about 0.1 eV.", "A label such as Si1 counts that element's sites, in the structure's order.", "The formation energy is relative to double hcp La, fcc Au, hcp Zn and diamond Si.", "Our list of phases has no other structure of this formula, so none was compared."], "caution": "Some of these results are doubtful; see the notes after them.", "structure": {"cell": {"a": 4.276, "c": 8.782}, "sites": [["La", "2g", 0, 0, 0.2461], ["Au", "1c", "1/3", "2/3", 0], ["Zn", "1f", "2/3", "1/3", 0.5], ["Si", "1d", "1/3", "2/3", 0.5], ["Si", "1e", "2/3", "1/3", 0]], "relaxed_in": "r²SCAN", "before_relaxation": {"source": "a calculated one from the Open Quantum Materials Database", "space_group": "P-6m2", "cell": {"a": 4.313, "c": 8.637}, "sites": [["La", "2g", 0, 0, 0.2458], ["Au", "1c", "1/3", "2/3", 0], ["Zn", "1f", "2/3", "1/3", 0.5], ["Si", "1d", "1/3", "2/3", 0.5], ["Si", "1e", "2/3", "1/3", 0]]}}, "values": {"formation_energy_eV_per_atom": -0.815, "energy_above_hull_meV_per_atom": 17, "cohesive_energy_eV_per_atom": 4.5, "band_gap_eV": 0.0, "states_at_fermi_level_per_eV_per_atom": 0.79, "unenhanced_sommerfeld_coefficient_mJ_per_K2_per_mol_of_atoms": 1.86, "density_g_per_cm3": 7.12, "volume_Å3_per_atom": 23.17, "magnetic_order": "ferromagnetic", "kind_of_order_is_decided_in_this_method": false, "net_moment_μB_per_formula_unit": 0.3, "formation_energy_with_spin_orbit_eV_per_atom": -0.832, "band_gap_with_spin_orbit_eV": 0.0, "states_at_fermi_level_with_spin_orbit_per_eV_per_atom": 0.78, "dimensions_of_bonding": 3, "is_polar": false, "nearest_neighbours_Å": {"Au–Si": 2.47, "Zn–Si": 2.47, "La–Au": 3.28}, "neighbours": {"La": "3 Au at 3.28 Å, 6 Si (3 at 3.28 and 3 at 3.33 Å) and 3 Zn at 3.33 Å", "Au": "3 Si at 2.47 Å and 6 La at 3.28 Å", "Zn": "3 Si at 2.47 Å and 6 La at 3.33 Å", "Si1": "3 Zn at 2.47 Å and 6 La at 3.33 Å", "Si2": "3 Au at 2.47 Å and 6 La at 3.28 Å"}, "lowest_mixture_of_other_formulas": [{"formula": "LaAuSi", "space_group": "P6_3/mmc", "share_of_atoms": 0.5, "formation_energy_eV_per_atom": -0.94, "structure_is_by_analogy": true}, {"formula": "LaZnSi", "space_group": "P6_3/mmc", "share_of_atoms": 0.5, "formation_energy_eV_per_atom": -0.723, "structure_is_by_analogy": true}], "energy_above_that_mixture_meV_per_atom": 17}, "notes_on_the_results": {"notes": ["The magnetic order is undecided, since the lowest states are too close to rank with confidence. DFT often gives a metal weak moments that the real one lacks, so this one's may not be real."]}, "run_times": {"relaxation_and_ground_state": ["The learned potential PET-MAD, first guess at the structure, which DFT may not use (6 atoms): 12 s on 4 vCPUs (AMD EPYC).", "Our DFT code, r²SCAN single point, 12 runs: from 11 s (6 atoms, 256 k-points, spin-polarised, light settings) to 3.8 min (12 atoms, 128 k-points, spin-polarised, light settings) on 4 vCPUs, summing to 8.6 min.", "Our DFT code, r²SCAN relaxation, 2 runs (6 atoms, 405 k-points, spin-polarised, 5 steps): 17 to 21 s each on 16 vCPUs (AMD EPYC).", "Our DFT code, r²SCAN single point with band energies (6 atoms, 864 k-points, bands at 147 k-points, spin-polarised): 16 s on 16 vCPUs (AMD EPYC).", "Our DFT code, r²SCAN single point with density of states (6 atoms, 196 k-points, 1,568-point k-mesh for the density of states, spin-polarised): 33 s on 4 vCPUs (Intel Xeon).", "Our DFT code, r²SCAN+SOC single point with density of states (6 atoms, 196 k-points, 1,568-point k-mesh for the density of states): 29 s on 16 vCPUs (AMD EPYC).", "Together these used 60 vCPU-minutes."]}}